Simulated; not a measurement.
{"formula": "Ho2Pd2Pb", "space_group": "P4/mbm", "property": "phonon-limited electrical resistivity", "method": {"name": "Harmonic phonons and their coupling to the electrons by linear response in r²SCAN, without spin–orbit coupling, and then the Boltzmann equation, whose result our own script scales to the converged plasma energy", "program": "our DFT code", "known_error": "In our tests it gave 0.35 to 1.6 times the measured resistivities of 37 compounds, and typically 0.85 times, but no crystal in those tests has 4f moments."}, "notes": ["The mesh of phonons stands for a supercell 11 Å wide. The electrons' smearing of 0.4 eV, with which the phonons were calculated, can hide a weak charge-density wave. For the sums over the Fermi surface, the phonons and their coupling were interpolated onto a much denser mesh.", "The resistivity that is given without an axis is the inverse of the conductivity's mean over directions, the mean free path is a mean too, and the plasma energy a root mean square.", "The mean free path isn't scaled to the converged plasma energy, and its convergence with the mesh for the Fermi surface wasn't checked. With an eighth of the points on the mesh for the Fermi surface, the resistivity comes out within 1%, and the wire's differs by under 1%. The full mesh's density of states is within 3% of the converged one. The phonons' own mesh wasn't refined. At q = (0, 0, 0.5), q = (0.5, 0, 0), q = (0.5, 0, 0.5) and q = (0.5, 0.5, 0) in the reciprocal axes of the cell that is given, where a distortion would double the primitive cell, the phonons are merely interpolated, so an instability there could be missed.", "In our tests on 20 superconductors, λ in r²SCAN was typically 1.5 times the value inferred from experiment.", "The remaining notes are on the crystal's structure and ground state.", "Ho is calculated as trivalent, with its 4f electrons held in the core, so their moment and levels are left out. Its PAW file is pslibrary's, regenerated with an added f projector that was set by agreement with VASP.", "The ground state's values with spin–orbit coupling are our DFT code's without it, plus the changes that VASP finds in r²SCAN, since our DFT code can't add it with our PAW files that hold 4f electrons in the core."], "caution": "The crystal's structure or ground state is in some doubt; see the notes after the results.", "values": {"resistivity_300K_microohm_cm": 27, "resistivity_by_axis_300K_microohm_cm": {"a": 34, "c": 19}, "resistivity_rise_300K_percent_per_K": 0.34, "resistivity_77K_microohm_cm": 5.9, "resistivity_of_8nm_wire_along_best_of_three_axes_300K_microohm_cm": 24, "current_weighted_mean_free_path_300K_nm": 6.4, "drude_lifetime_300K_fs": 9.3, "electronic_thermal_conductivity_by_wiedemann_franz_300K_W_per_m_K": 27, "plasma_energy_eV": 4.4, "plasma_energy_by_axis_eV": {"a": 3.8, "c": 5.6}, "root_mean_square_fermi_speed_1e6_m_per_s": 0.59, "states_of_both_spins_at_fermi_level_per_eV_per_atom": 0.48, "electron_phonon_coupling_lambda": 0.4, "transport_electron_phonon_coupling": 0.45, "phonon_energy_below_which_half_of_the_transport_coupling_lies_meV": 8.9, "phonon_energy_below_which_half_of_the_resistivity_at_77K_lies_meV": 8.3}, "structure": {"cell": {"a": 7.81, "c": 3.59}, "sites": [["Ho", "4g", 0.172, 0.672, 0], ["Pd", "4h", 0.3747, 0.8747, 0.5], ["Pb", "2b", 0, 0, 0.5]], "relaxed_in": "r²SCAN", "starting_structure": "a measured one from the Crystallography Open Database"}, "ground_state": {"method": "r²SCAN", "program": "our DFT code", "energy_above_hull_meV_per_atom": 0, "magnetic_order_without_4f_moments": "none"}, "notes_on_the_results": {"notes": ["In μΩ cm, the resistivity is 1207 times the transport coupling, λ_tr, over the square of the plasma energy in eV, times 0.99 for how fully 300 K excites the phonons, and times 0.98 for the rest: the current favours the states that scatter least, and the bands change within kT of the Fermi level. The rise with temperature and the value at 77 K are by Ziman's formula, which at 77 K lay 10 to 80% above the full Boltzmann equation in our tests.", "The wire is a square one along c, the best of three directions at right angles, whose walls scatter every electron diffusely. Wires in other directions may differ: in our two tests on cubic metals, they gave up to 7% more in NiAl, and about twice as much in ReO₃.", "Spin fluctuations are left out, and if they are strong here they would add to the resistivity. The 4f moments of Ho, which would scatter the carriers too, are left out. Spin–orbit coupling is left out, which may matter with Pb.", "The remaining notes are on the crystal's structure and ground state.", "Learned potentials relaxed some other structures of this formula and put them higher, and DFT didn't calculate them, so one may still be lower."]}, "run_times": {"this_property": ["Our DFT code, r²SCAN single point, 2 runs (10 atoms): 12 s (63 k-points) and 32 s (400 k-points) on 4 vCPUs (Intel Xeon).", "Our DFT code, r²SCAN relaxation (10 atoms, 192 k-points, 2 steps): 10 s on 16 vCPUs (Intel Xeon).", "Our DFT code, r²SCAN DFPT electron–phonon coupling with its ground state, Boltzmann resistivity and Eliashberg equations (10 atoms, 162 k-points, 6-point q-mesh, 3,072-point fine k- and q-mesh): 55 min on 60 vCPUs (Intel Xeon).", "Together these used 55 vCPU-hours."]}}